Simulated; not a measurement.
{"formula": "Cr2OCl2", "space_group": "Fddd", "property": "electric field gradients and quadrupole couplings", "method": {"name": "r²SCAN+U (U = 1 eV on Cr)", "program": "dft", "known_error": "In our tests on 74 crystals, none a known magnet or with a U, 83 quadrupole couplings lay typically 10% from the measured ones, but small ones can be far off, and in four salts with nearly degenerate d orbitals Fe's Mössbauer splittings were mostly 1.6 to 3 times too large."}, "notes": ["The gradients are for atoms at rest. Vzz is the tensor's principal value of largest size. A coupling is the size of eQVzz/h, for the isotope's tabulated quadrupole moment Q (Stone, IAEA, INDC(NDS)-0833, 2021).", "The gradients are those of the magnetic state, whose order, uneven filling of the orbitals or slight distortion can give a site a gradient or an asymmetry that the structure's symmetry forbids. Where it makes a site's atoms differ, the largest is given. An NQR line leaves out the hyperfine field of that order, which would split it.", "The remaining notes are on the crystal's structure and ground state.", "In our tests on five chlorides and bromides, the gap in r²SCAN with a U was up to 1.5 eV too narrow.", "r²SCAN+U can choose the wrong magnetic order, or give one to a crystal that really has none."], "caution": "Some of these results are doubtful; see the notes after them.", "structure": {"origin_choice": 2, "cell": {"a": 7.341, "b": 10.218, "c": 10.058}, "sites": [["Cr", "16c", 0, 0, 0], ["O", "8a", 0.125, 0.125, 0.125], ["Cl", "16g", 0.125, 0.125, 0.4294]], "relaxed_in": "r²SCAN+U (U = 1 eV on Cr)", "starting_structure": "a calculated one from the Open Quantum Materials Database"}, "values": {"sites": {"Cr": {"Vzz_1e21_V_per_m2": -2.81, "asymmetry": 0.19, "isotope": "53Cr", "quadrupole_coupling_size_MHz": 10.2, "highest_NQR_line_MHz": 5.13}, "O": {"Vzz_1e21_V_per_m2": -0.99, "asymmetry": 0.99, "isotope": "17O", "quadrupole_coupling_size_MHz": 0.615, "highest_NQR_line_MHz": 0.163}, "Cl": {"Vzz_1e21_V_per_m2": -8.67, "asymmetry": 0.21, "Vzz_axis": "at 84° to its shortest bond (to Cr)", "isotope": "35Cl", "quadrupole_coupling_size_MHz": 17.1, "highest_NQR_line_MHz": 8.63}}}, "ground_state": {"method": "r²SCAN+U", "program": "dft", "energy_above_hull_meV_per_atom": 51, "magnetic_order": "antiferromagnetic"}, "notes_on_the_results": {"notes": ["By Löwdin's projections, Cl's p orbital along the axis of Vzz holds 1.93 electrons, and the two across it 1.80 each on average. These counts move charge from anions to cations, so they compare only between sites with like neighbours, and to about 0.03 electron. In our tests an imbalance of under 0.2 electron followed the gradient poorly.", "Where the asymmetry is near 1, Vzz's sign and axis say little.", "The remaining notes are on the crystal's structure and ground state.", "The lowest calculated mixture of competing phases rests on the fitted energy of Cr, with which that metal's compounds are usually off by 0.1 eV for each of its atoms, and seldom by over 0.3. Alloys and other metal-rich compounds of Cr are left out in r²SCAN+U, and one of them might lower the mixture.", "The electrons with a U may settle in several states, and this is the lowest that a search found in this cell."]}, "run_times": {"this_property": ["r²SCAN+U single point with electric field gradients (10 atoms, 6×6×6 k-mesh, spin-polarised): 27 s on 16 vCPUs (AMD EPYC).", "r²SCAN+U single point (10 atoms, 6×6×6 k-mesh, spin-polarised): 11 s on 16 vCPUs (AMD EPYC).", "Together these used 10 vCPU-minutes."]}}